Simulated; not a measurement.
{"material": "amorphous Al₅₈Hf₂₅Si₁₇ oxynitride with 19% N", "family": "amorphous high-κ oxides", "design": {"base": "Al", "second": "Hf", "second_percent": 25, "third": "Si", "third_percent": 17, "fourth": null, "fourth_percent": 0, "nitrogen": 19}, "nominal_atomic_percent": {"Al": 22.64, "Hf": 9.76, "N": 11.58, "O": 49.38, "Si": 6.64}, "method": "One cell of this glass, which learned potentials quenched from the melt and DFT then relaxed. One cell's values scatter about the glass's. Springs kept the hot anions from pairing. So fast a quench leaves more disorder than a real glass has, and the composition may really crystallise or unmix. VASP then calculated the cells in r²SCAN+rVV10 at one k-point, without spin. A cell counts as relaxed if no force is over 0.15 eV/Å. A learned potential proposes how the ions follow a strain or a field, and directions in which it slides are pinned. That can leave one cell's modulus a fifth too high. The moduli are Voigt's averages, an upper bound. Neighbours are counted within 1.32 times the cation's usual distance to its three nearest anions, and their means are over the cations. The mean bond length averages each kind of bond's median. The formation energy is from the elements' crystals and molecules, whose runs had their own cutoff and k-meshes, with no correction. The electrons' responses are plain r²SCAN's. The spectrum is of independent electrons on a finer mesh, with the empty bands raised by HSE06's shift. Tauc's line is fitted where α is 30,000 to 200,000 per cm, and no gap is given where it ends well below the cells' lowest transitions. The index is at 633 nm, from ε∞ in a finite field, with that spectrum's dispersion.", "check_against_measurements": {"summary": "Against measurements on dense films and bulk glasses of oxides and oxynitrides, this method's mean error, and its root-mean-square error in a change, were: density 1% low and 5% (45 cases); Young's modulus 18% low and 21% (29 cases); index 1% high and 3% (34 cases); dielectric constant κ 3% low and 37% (76 cases); Tauc gap 13% low and 23% (31 cases, and 1 with no value). Over amorphous materials of all sorts, they were 1% high and 2% for 50 bond lengths, and 1% high and 13% for 53 coordination numbers. No formation energy or thermal conductivity was compared.", "properties": {"density": {"bar": "met", "least_change_taken_as_resolved": "12%"}, "Young's modulus": {"bar": "missed, with an error in a change of 21% (23% among films), against a bar of 11% and 64% for predicting no change", "least_change_taken_as_resolved": "26%"}, "refractive index": {"bar": "missed, with an error in a change of 4.1% among films, against a bar of 3.5% and 19% for predicting no change", "least_change_taken_as_resolved": "7%"}, "dielectric constant κ": {"bar": "missed, with an error in a change of 37% (45% among films), against a bar of 15% and 90% for predicting no change", "least_change_taken_as_resolved": "57%"}, "Tauc gap": {"bar": "missed, with an error in a change of 23%, against a bar of 9% and 39% for predicting no change", "least_change_taken_as_resolved": "26%"}, "mean bond length": {"bar": "missed, with an error in a change of 2.7% among films, against a bar of 2% and 22% for predicting no change", "least_change_taken_as_resolved": "4%"}, "mean coordination number": {"bar": "missed, with an error in a change of 13% (15% among films), against a bar of 10% and 69% for predicting no change", "least_change_taken_as_resolved": "17%"}}}, "atoms_in_the_cell": {"Al": 22, "Hf": 10, "N": 12, "O": 49, "Si": 7}, "density_g_per_cm3": 4.888, "youngs_modulus_gpa": 143.691, "mean_coordination": 4.718, "mean_bond_length_angstrom": 1.897, "formation_energy_ev_per_atom": -2.87, "static_dielectric_constant": 11.289, "refractive_index": 1.85, "tauc_gap_ev": 4.767, "bulk_modulus_gpa": 118.765, "shear_modulus_gpa": 55.336, "electronic_dielectric_constant": 3.336, "hse06_gap_between_levels_at_gamma_ev": 4.54, "failures": [], "structure_from_the_learned_potential": {"cubic_cell_side_angstrom": 10.643, "positions_angstrom": {"Al": [[4.042, 0.061, 9.267], [2.716, 2.768, 5.028], [6.172, 5.939, 4.453], [9.166, 7.167, 9.918], [1.027, 5.724, 6.418], [2.466, 2.221, 0.371], [4.964, 1.691, 6.855], [5.054, 7.756, 6.651], [6.651, 6.158, 0.486], [3.806, 2.047, 2.849], [4.253, 6.356, 9.244], [2.646, 10.374, 1.547], [10.069, 2.026, 5.628], [9.783, 2.251, 0.312], [9.241, 6.763, 5.041], [8.657, 2.023, 8.204], [6.437, 8.468, 9.077], [2.686, 8.721, 7.021], [9.055, 0.243, 3.098], [1.09, 0.2, 7.681], [9.006, 10.127, 9.102], [4.82, 4.342, 2.327]], "Hf": [[7.3, 8.081, 2.738], [7.483, 9.97, 6.043], [5.589, 3.056, 10.057], [6.325, 4.674, 7.185], [7.363, 2.795, 4.685], [4.634, 10.21, 4.343], [3.947, 7.363, 1.915], [0.349, 2.636, 2.769], [0.299, 8.333, 2.162], [9.44, 5.419, 1.686]], "N": [[4.431, 4.561, 8.549], [5.922, 3.06, 3.097], [1.56, 4.461, 7.586], [5.826, 0.407, 5.891], [0.254, 1.772, 7.45], [9.388, 0.252, 4.982], [10.161, 6.641, 3.428], [9.628, 8.426, 5.993], [9.803, 3.497, 9.137], [7.215, 3.302, 8.887], [4.934, 6.047, 3.11], [8.326, 5.629, 10.393]], "O": [[9.231, 3.466, 1.477], [6.423, 9.294, 4.081], [8.905, 9.223, 2.396], [8.115, 0.199, 7.765], [5.909, 2.996, 6.246], [1.951, 7.0, 2.588], [5.995, 6.777, 9.442], [5.401, 6.176, 6.066], [8.166, 8.67, 9.679], [0.621, 9.45, 3.772], [3.902, 3.019, 1.098], [1.026, 2.415, 4.771], [4.793, 1.578, 8.643], [9.355, 2.84, 4.086], [7.224, 4.699, 5.1], [7.504, 1.045, 3.123], [2.24, 1.35, 2.244], [3.551, 1.252, 4.556], [1.848, 5.609, 4.878], [6.004, 7.808, 1.217], [10.005, 1.076, 1.911], [8.022, 5.433, 7.769], [3.833, 7.54, 7.921], [1.394, 9.365, 0.962], [7.639, 6.138, 2.136], [9.17, 1.038, 9.834], [4.995, 0.71, 2.486], [10.571, 9.546, 8.36], [0.741, 4.63, 2.53], [2.225, 2.782, 9.175], [0.825, 2.661, 0.63], [10.035, 7.017, 8.483], [3.374, 2.708, 6.714], [3.924, 8.793, 5.719], [3.624, 9.284, 2.609], [5.699, 4.69, 0.683], [10.155, 7.147, 0.704], [2.718, 10.197, 8.12], [3.322, 3.598, 3.576], [1.249, 9.955, 6.158], [7.552, 7.126, 4.544], [6.54, 8.514, 7.241], [1.351, 7.513, 7.012], [5.263, 9.583, 9.536], [8.526, 2.492, 6.464], [10.018, 5.633, 6.054], [3.538, 6.651, 0.146], [3.155, 0.588, 0.035], [6.54, 1.784, 0.629]], "Si": [[0.633, 3.203, 8.335], [1.093, 5.919, 3.498], [8.433, 4.547, 9.083], [3.047, 3.749, 8.01], [10.484, 8.089, 7.429], [10.561, 9.667, 5.188], [6.316, 1.676, 2.212]]}}, "structure_relaxed_by_dft": {"cubic_cell_side_angstrom": 10.621, "positions_angstrom": {"Al": [[4.042, 0.069, 9.248], [2.709, 2.775, 5.018], [6.162, 5.918, 4.433], [9.147, 7.151, 9.91], [1.031, 5.716, 6.412], [2.462, 2.217, 0.368], [4.948, 1.691, 6.83], [5.037, 7.739, 6.629], [6.628, 6.149, 0.496], [3.818, 2.055, 2.847], [4.231, 6.343, 9.222], [2.66, 10.356, 1.551], [10.048, 2.027, 5.615], [9.761, 2.237, 0.32], [9.209, 6.743, 5.047], [8.635, 2.029, 8.188], [6.427, 8.443, 9.055], [2.674, 8.712, 7.001], [9.036, 0.243, 3.088], [1.095, 0.205, 7.68], [8.982, 10.113, 9.078], [4.795, 4.337, 2.309]], "Hf": [[7.287, 8.066, 2.729], [7.482, 9.931, 6.016], [5.577, 3.05, 10.027], [6.326, 4.676, 7.154], [7.335, 2.759, 4.678], [4.631, 10.198, 4.327], [3.921, 7.342, 1.911], [0.358, 2.63, 2.768], [0.301, 8.321, 2.152], [9.406, 5.397, 1.692]], "N": [[4.431, 4.558, 8.53], [5.878, 3.035, 3.08], [1.561, 4.462, 7.589], [5.831, 0.415, 5.87], [0.252, 1.773, 7.432], [9.377, 0.251, 4.964], [10.136, 6.629, 3.434], [9.597, 8.414, 5.999], [9.785, 3.494, 9.125], [7.197, 3.305, 8.853], [4.921, 6.038, 3.094], [8.299, 5.617, 10.386]], "O": [[9.189, 3.45, 1.471], [6.421, 9.282, 4.073], [8.896, 9.199, 2.397], [8.107, 0.2, 7.732], [5.891, 2.998, 6.231], [1.943, 6.98, 2.577], [5.975, 6.759, 9.422], [5.38, 6.162, 6.039], [8.148, 8.652, 9.648], [0.639, 9.406, 3.779], [3.886, 3.023, 1.095], [1.022, 2.407, 4.765], [4.775, 1.587, 8.618], [9.332, 2.824, 4.069], [7.215, 4.679, 5.073], [7.485, 1.043, 3.113], [2.242, 1.344, 2.251], [3.561, 1.264, 4.557], [1.846, 5.587, 4.871], [5.992, 7.798, 1.212], [9.993, 1.066, 1.905], [8.012, 5.45, 7.759], [3.82, 7.528, 7.904], [1.417, 9.338, 0.951], [7.61, 6.117, 2.157], [9.146, 1.04, 9.814], [4.978, 0.693, 2.463], [10.549, 9.534, 8.35], [0.731, 4.622, 2.508], [2.219, 2.768, 9.161], [0.824, 2.655, 0.633], [10.055, 6.996, 8.5], [3.365, 2.713, 6.696], [3.917, 8.783, 5.7], [3.621, 9.252, 2.615], [5.687, 4.674, 0.671], [10.13, 7.124, 0.718], [2.727, 10.184, 8.103], [3.289, 3.603, 3.559], [1.249, 9.928, 6.161], [7.526, 7.123, 4.548], [6.527, 8.49, 7.221], [1.351, 7.496, 6.98], [5.271, 9.576, 9.514], [8.506, 2.493, 6.449], [9.999, 5.621, 6.055], [3.521, 6.617, 0.151], [3.163, 0.591, 0.042], [6.523, 1.764, 0.607]], "Si": [[0.632, 3.201, 8.319], [1.085, 5.901, 3.494], [8.417, 4.546, 9.066], [3.045, 3.745, 7.999], [10.467, 8.065, 7.428], [10.544, 9.645, 5.187], [6.301, 1.662, 2.191]]}}, "run_times": ["melt and quench on the learned potential PET-MAD-S 1.6 (with VASP's single points, to correct its pressure), 6 runs (97 to 105 atoms): 5,877 to 6,960 s each on 4 vCPUs (AMD EPYC).", "r²SCAN+rVV10 relaxation in VASP, 6 runs (97 to 105 atoms): 225 to 356 s each on 16 vCPUs (AMD EPYC, Intel Xeon).", "r²SCAN response to a field in VASP, 4 runs (100 to 105 atoms): 998 to 1,543 s each on 16 vCPUs (AMD EPYC).", "r²SCAN+rVV10 force constants in VASP, 4 runs (100 to 105 atoms): 427 to 816 s each on 16 vCPUs (AMD EPYC, Intel Xeon).", "r²SCAN+rVV10 elastic constants in VASP, 6 runs (97 to 105 atoms): 566 to 917 s each on 16 vCPUs (AMD EPYC, Intel Xeon).", "HSE06 levels in VASP, 4 runs (100 to 105 atoms): 124 to 165 s each on 16 vCPUs (AMD EPYC, Intel Xeon).", "r²SCAN optical spectrum in VASP, 4 runs (100 to 105 atoms): 384 to 647 s each on 16 vCPUs (AMD EPYC, Intel Xeon)."]}